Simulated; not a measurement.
{"formula": "GdCuO2", "space_group": "R-3m", "property": "infrared spectrum", "method": {"name": "r²SCAN, from the harmonic vibrations at Γ and the Born charges, with those charges from Berry phases, and with the electronic permittivity in HSE06", "program": "dft", "known_error": "In our tests of r²SCAN on 200 measured infrared and Raman lines of 41 crystals, half of the frequencies were within 1.6% and nine in ten within 7%, soft ones worst, but no intensity was compared with a measurement; none of those tests was on a magnet."}, "notes": ["By symmetry, the optical modes are A1g + Eg, seen in Raman spectra alone; and 2A2u + 2Eu, seen in infrared spectra alone.", "Only a few kinds of bond are examined in naming a mode's motion, so it may also stretch others.", "The magnetic order has less symmetry than the atoms, and the modes are averaged over its domains, so any splitting that it causes is left out.", "The lines are at their harmonic, transverse frequencies. Stability away from Γ wasn't calculated. Intensities are areas, averaged over directions and for a mole of the formula as it's written. A relative one has the largest as 100, and is null where symmetry forbids the line. Brackets give the direction of the field that is absorbed. Only the main shares of the kinetic energy are given.", "The remaining notes are on the crystal's structure and ground state.", "r²SCAN binds monovalent Cu in oxides too weakly against divalent Cu and the metal, by about 0.1 eV for each Cu atom in our test against measurement. So it makes Cu₂O unstable against CuO and Cu, though the real one is stable.", "The gap in r²SCAN is typically 20 to 30% too narrow, by our tests.", "r²SCAN can choose the wrong magnetic order, or give one to a crystal that really has none."], "caution": "Some of these results are doubtful; see the notes after them.", "values": {"infrared_active_lines": 4, "strongest_line_cm-1": 300, "its_intensity_km_per_mol": 1283, "total_intensity_km_per_mol": 2133, "highest_polar_longitudinal_frequency_cm-1": 723, "lines": [{"frequency_cm-1": 113, "symmetry": "Eu (⊥ c)", "relative_intensity": 7, "raman_active": false, "kinetic_energy": "Cu 71%, Gd 29%"}, {"frequency_cm-1": 210, "symmetry": "A2u (∥ c)", "relative_intensity": 11, "raman_active": false, "kinetic_energy": "Cu 47%, Gd 38%, O 15%", "motion": "shifts CuO₂ groups"}, {"frequency_cm-1": 300, "symmetry": "Eu (⊥ c)", "relative_intensity": 100, "raman_active": false, "kinetic_energy": "O 87%", "motion": "bends CuO₂ groups"}, {"frequency_cm-1": 357, "symmetry": "Eg", "relative_intensity": null, "raman_active": true, "kinetic_energy": "O 100%", "motion": "turns CuO₂ groups"}, {"frequency_cm-1": 620, "symmetry": "A2u (∥ c)", "relative_intensity": 49, "raman_active": false, "kinetic_energy": "O 72%, Cu 28%", "motion": "stretches Cu–O antisymmetrically"}, {"frequency_cm-1": 672, "symmetry": "A1g", "relative_intensity": null, "raman_active": true, "kinetic_energy": "O 100%", "motion": "stretches Cu–O symmetrically"}]}, "structure": {"cell": {"a": 3.612, "c": 16.998}, "sites": [["Gd", "3a", 0, 0, 0], ["Cu", "3b", 0, 0, 0.5], ["O", "6c", 0, 0, 0.3939]], "relaxed_in": "r²SCAN", "starting_structure": "a calculated one, made by putting other elements into a structure from the Materials Project or the Crystallography Open Database and relaxing it with the learned potential PET-OMat"}, "ground_state": {"method": "r²SCAN", "program": "dft", "energy_above_hull_meV_per_atom": 22, "magnetic_order": "antiferromagnetic"}, "notes_on_the_results": {"notes": ["The field's k-mesh was a little too coarse. So HSE06's response is corrected by half of the change that PBEsol shows from that mesh to a converged one, since HSE06's electronic permittivity changed by about that share in our tests. Uncorrected, the mean electronic permittivity is 4.12. In our tests HSE06's electronic permittivity was 5% below the measured one in MnO, and 7 to 25% below PBEsol+U's in four oxides.", "The Born charges, as means over directions and each element's atoms, are 4.06 for Gd, 0.36 for Cu and −2.21 for O. A line's dipole needn't follow from the mean Born charges, since their principal values run from −0.13 to 1.34 for Cu."]}, "run_times": {"this_property": ["r²SCAN finite-difference Γ-point phonons with their ground state (8 atoms, 120 k-points, spin-polarised): 5.0 min on 16 vCPUs (AMD EPYC).", "r²SCAN single point with Berry-phase polarisation, 9 runs (8 atoms, 320 k-points, spin-polarised): 45 s to 2.1 min each on 16 vCPUs (AMD EPYC), summing to 12 min.", "HSE06 single point (8 atoms, 36 k-points, spin-polarised): 19 s on 16 vCPUs (AMD EPYC).", "HSE06 DFPT permittivity and Born charges with their ground state (8 atoms, 36 k-points, spin-polarised): 17 min on 16 vCPUs (AMD EPYC).", "PBEsol single point, 2 runs (8 atoms, spin-polarised): 8 s (80 k-points) and 20 s (300 k-points) on 4 vCPUs (AMD EPYC).", "PBEsol single point with band energies (8 atoms, 300 k-points, bands at 142 k-points, spin-polarised): 12 s on 16 vCPUs (AMD EPYC).", "PBEsol single point with band energies, 2 runs (8 atoms, 300 k-points, spin-polarised): 20 s (bands at 11 k-points) and 22 s (bands at 21 k-points) on 4 vCPUs (AMD EPYC).", "PBEsol DFPT permittivity and Born charges with their ground state (8 atoms, 36 k-points, spin-polarised): 1.8 min on 4 vCPUs (AMD EPYC).", "PBEsol DFPT permittivity and Born charges with their ground state (8 atoms, 120 k-points, 480-point k-mesh for the field's response in a reduced basis, 768-point k-mesh for the sum of the electric susceptibility, spin-polarised): 3.5 min on 16 vCPUs (AMD EPYC).", "Together these used 11 vCPU-hours."]}}